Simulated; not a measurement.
{"formula": "Fe2Co3Si", "space_group": "Cmmm", "property": "electric field gradients and quadrupole couplings", "method": {"name": "r²SCAN", "program": "dft", "known_error": "In our tests on 74 crystals, none a known magnet or with a U, 83 quadrupole couplings lay typically 10% from the measured ones, but small ones can be far off, and in four salts with nearly degenerate d orbitals Fe's Mössbauer splittings were mostly 1.6 to 3 times too large."}, "notes": ["The gradients are for atoms at rest. Vzz is the tensor's principal value of largest size. A coupling is the size of eQVzz/h, for the isotope's tabulated quadrupole moment Q (Stone, IAEA, INDC(NDS)-0833, 2021). A site's number counts its element's sites in the structure's order.", "The gradients are those of the magnetic state, whose order, uneven filling of the orbitals or slight distortion can give a site a gradient or an asymmetry that the structure's symmetry forbids. Where it makes a site's atoms differ, the largest is given. An NQR line leaves out the hyperfine field of that order, which would split it.", "The remaining notes are on the crystal's structure and ground state.", "r²SCAN puts the magnetic metals Cr, Fe and Co too low in energy beside many of their compounds, so one that has been made can seem unstable, most of all where that element is among its competing phases.", "r²SCAN can give a metal moments that are too large, or that the real one lacks, and can choose the wrong order."], "caution": "Some of these results are doubtful; see the notes after them.", "values": {"sites": {"Fe": {"Vzz_1e21_V_per_m2": -1.11, "asymmetry": 0.46}, "Co1": {"Vzz_1e21_V_per_m2": 1.83, "asymmetry": 0.42, "Vzz_axis": "along c", "isotope": "59Co", "quadrupole_coupling_size_MHz": 18.6, "highest_NQR_line_MHz": 3.91}, "Co2": {"Vzz_1e21_V_per_m2": 0.91, "asymmetry": 0.95, "Vzz_axis": "along c", "isotope": "59Co", "quadrupole_coupling_size_MHz": 9.22, "highest_NQR_line_MHz": 1.78}, "Si": {"Vzz_1e21_V_per_m2": 1.83, "asymmetry": 0.15}}}, "structure": {"cell": {"a": 3.97, "b": 11.923, "c": 2.83}, "sites": [["Fe", "4i", 0, 0.3337, 0], ["Co", "2c", 0.5, 0, 0.5], ["Co", "4j", 0, 0.1653, 0.5], ["Si", "2a", 0, 0, 0]], "relaxed_in": "r²SCAN", "starting_structure": "a calculated one from the Alexandria database"}, "ground_state": {"method": "r²SCAN", "program": "dft", "energy_above_hull_meV_per_atom": 43, "magnetic_order": "ferromagnetic"}, "notes_on_the_results": {"notes": ["By Löwdin's projections, Co1's d orbitals hold 7.91 electrons, and dxy + dx²−y² − (dxz + dyz)/2 − dz² is +0.05, with z along the axis of Vzz; Co2's d orbitals hold 7.83 electrons, and dxy + dx²−y² − (dxz + dyz)/2 − dz² is +0.03, with z along the axis of Vzz. These counts move charge from anions to cations, so they compare only between sites with like neighbours, and to about 0.03 electron. A positive imbalance makes Vzz more positive, but uneven p orbitals, which aren't counted, often outweigh it.", "At Fe and Si, a coarser mesh of k-points may change the gradient by up to a quarter, or by 0.04 × 10²¹ V/m² where it is small.", "Where the asymmetry is near 1, Vzz's sign and axis say little."]}, "run_times": {"this_property": ["r²SCAN single point with electric field gradients, 2 runs (6 atoms, spin-polarised): 35 s (2,720 k-points) and 76 s (5,700 k-points) on 16 vCPUs (AMD EPYC).", "r²SCAN single point (6 atoms, 1,296 k-points, spin-polarised): 71 s on 4 vCPUs (AMD EPYC).", "Together these used 34 vCPU-minutes."]}}